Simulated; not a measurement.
{"formula": "BaIrB", "space_group": "P4/nmm", "property": "magnetic ground state among collinear orders", "method": {"name": "r²SCAN+rVV10", "program": "dft", "known_error": "On metals with no moment on V to Ni or in an f shell in our tests, it told rightly whether a magnet has a net moment or is an antiferromagnet in 4 of 7, gave moments to 7 of 18 that have no magnetic order, and made weak magnets' moments several times too large. Its competing phases and elements may have used any of our builds. Put on one zero, their energies agreed within 0.13 meV per atom in nine of ten, but about one magnetic run in fifty ended in another state."}, "notes": ["The moments are spins alone, and a site's is that within a sphere whose radius is about 0.4 of its atom's shortest bond.", "The values leave out spin–orbit coupling."], "caution": "Some of these results are doubtful; see the notes after them.", "structure": {"origin_choice": 2, "cell": {"a": 3.929, "c": 9.631}, "sites": [["Ba", "2c", 0.25, 0.25, 0.286], ["Ir", "2a", 0.75, 0.25, 0], ["B", "2c", 0.25, 0.25, 0.9152]], "relaxed_in": "r²SCAN+rVV10", "starting_structure": "a calculated one from the Alexandria database"}, "values": {"magnetic_order": "antiferromagnetic", "kind_of_order_is_decided_in_this_method": true, "net_moment_μB_per_formula_unit": 0.0, "site_moments_μB": {"Ba": [0.08, -0.08]}, "list_of_orders": [{"order": "the ground state's order", "energy_meV_per_magnetic_atom": -32}, {"order": "no moments", "energy_meV_per_magnetic_atom": 0}]}, "ground_state": {"method": "r²SCAN+rVV10", "program": "dft", "energy_above_hull_meV_per_atom": 23}, "notes_on_the_results": {"notes": ["By their coarse meshes of k-points, the list's energies can be several meV off.", "The crystal lies 23 meV per atom above another structure of this formula, one built by analogy with a form of CaIrB, in space group Cmce.", "Spins are parallel out to 3.93 Å, and opposed in all of the Ba–Ba pairs at 4.97 Å and in none at 5.56 Å. The spins form alternating (001) layers, 4.1 to 5.5 Å apart. Only some starts reach its moments, and DFT often gives such a metal moments that the real one lacks, so this one's may not be real.", "This is the lowest state found from eight collinear starts. The list's distances and energies, per Ba, are from rougher runs with fewer k-points, on the structure relaxed from parallel spins. With the two compared states relaxed and with the full k-points, this state lies 31 meV per Ba below the state without moments. The list leaves out further states, from −16.5 up.", "Spin–orbit coupling takes the ground state's density of states at the Fermi level from 0.24 to 0.45 per eV per atom."]}}